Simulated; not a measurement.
{"title": "Ge₂H₆(g) → GeH₃* + GeH₃*, at whichever two nearby dimer atoms give the lowest path (bare Si and bare Si) on Si(001)-2×1, strained by +3.0% in its plane", "sort": "dissociative adsorption", "process": "epitaxy on Si from the vapour, or its doping, pretreatment or contamination", "equation": "Ge₂H₆(g) → GeH₃* + GeH₃*", "surface": "Si(001)-2×1, strained by +3.0% in its plane: rows of dimers, eight to a cell. It is clean. The site is whichever two nearby dimer atoms give the lowest path (Si and Si), which are bare. In the equation, * marks a group on the surface.", "molecules": ["digermane"], "series": [{"series": "dissociative adsorption, as the strain changes (reaction: Ge₂H₆(g) → GeH₃* + GeH₃*; crystal: Si; face: (001)-2×1; cover of the other sites: none; at whichever two nearby dimer atoms give the lowest path (bare Si and bare Si))", "what_changes": "the strain", "here": "strained by +3.0% in its plane"}, {"series": "dissociative adsorption, as the reaction changes (crystal: Si; face: (001)-2×1; cover of the other sites: none; strain: strained by +3.0% in its plane; at whichever two nearby dimer atoms give the lowest path (bare Si and bare Si))", "what_changes": "the reaction", "here": "Ge₂H₆(g) → GeH₃* + GeH₃*"}], "method": {"slab": "The slab has 7 atomic layers, and was built, before its strain, at the bulk's r²SCAN+rVV10 lattice constants. Its lowest two layers are held, as is the underside's ending of H. The top's reconstruction and cover were chosen, and weren't tested against others. For this record DFT relaxed all but the 64 held atoms of the slab's 144 (Si₁₁₂H₃₂), in a periodic cell of 15.84 by 15.84 Å at 90° (2.51 nm²) that is 27.5 Å high.", "dft": "Plane-wave PAW DFT in our DFT code, with a cutoff of 510 eV (around which the plane waves fade out), the single k-point (0.25, 0.25), Gaussian smearing of 0.02 eV and a dipole correction. Each gas is one molecule in a box, at the same cutoff. Structures were converged on r²SCAN+rVV10's own forces, to 0.03 eV/Å unless a doubt says otherwise, by our optimiser, in which a learned potential only chooses the next point. Each energy is then a single point with a search for lower electronic states, magnetic ones included. The values in HSE06-D3(BJ), rev-vdW-DF2 and RPBE are such single points on r²SCAN+rVV10's structures, and not those methods' own minima or saddles. RPBE has no dispersion term, so can put a state that dispersion binds, as it does a large adsorbed molecule, far too high.", "search": "Paths were searched with the potential PET-MAD (PET-MAD-S 1.6, learned from r²SCAN without spin), with D3(BJ) added. From 10 choices of reacting atoms it relaxed 112 poses with the bonds half made, tried to climb from 17 of them to saddles, and drove the bonds from 26 other starts, and found 5 paths, repeats included. The choices were of these sorts: the two halves go to the two atoms of one dimer; the two halves go to neighbouring atoms of two dimers in one row; the two halves go to facing atoms of two dimer rows; the two halves go to opposite ends of two neighbouring dimers. 4 of the lowest paths were then tried in DFT. The record gives one that runs downhill from the gas if there is one, and otherwise the lowest, preferring those without side reactions. Each saddle has a negative curvature in DFT, and was followed down on both sides. A lower path, or another reaction altogether, may exist. Any barrier between the gas and the path's start wasn't searched for in DFT.", "zero_point_terms": "They are harmonic, from the vibrations of 16 atoms at and around the reacting bonds, with all the others held. Each is for r²SCAN+rVV10's own states, and needn't suit a method whose value is between others.", "warnings": "The optimiser's points go through the program's interface for dynamics, which can warn of a trajectory's energy whenever the search jumps to an unrelated structure. A real change of electronic state at a given structure shows against its single point, and is then listed as a doubt."}, "known_errors": ["This sort of step missed our check against measurements. Against 3 measured activation energies of hydrides' and HCl's sticking on Si(001) and Ge(001), with zero-point terms added and the lowest of our mechanisms for each, r²SCAN+rVV10 was off by 0.33 eV on average (98% of their mean size), and too low in each. On the same structures the error was 0.26 eV (77%) in HSE06-D3(BJ), 0.21 eV (62%) in rev-vdW-DF2, 0.19 eV (57%) in RPBE. An apparent activation energy of sticking is only a rough measure of the saddle's energy from the gas.", "In 94 random steps of this kind, a second search with two to four times the tries found a path more than 0.1 eV lower, or one with no barrier, in 6, where barriers averaged 1.0 eV. Six slower ones hadn't ended, and neither search can find a mechanism that wasn't among its routes.", "On our structures, mostly of non-metals, VASP's single points repeated 133 of r²SCAN+rVV10's barriers to 0.008 eV on average (1% of their mean size), and 159 reaction energies to 0.012 eV (1%). A finer k-mesh moved such values by under 0.01 eV on average (under 1%), and by 0.17 eV at most.", "Energies are electronic ones, extrapolated to no smearing, with no zero-point, thermal or entropy terms and no spin–orbit coupling. They hold for this slab and coverage, and the slab's size wasn't varied for this case."], "doubts": ["Some of these results are doubtful; see the notes after them."], "reacting_bonds": {"site_and_mechanism": "the two halves go to facing atoms of two dimer rows", "bonds_to_form": ["Ge145–Si11", "Ge146–Si10"], "bonds_to_break": ["Ge145–Ge146"]}, "outcome": "One saddle was found on the path.", "values": [{"quantity": "barrier", "definition": "The energy of the saddle less that of the adsorbed complex. The path itself starts 0.33 eV above the latter, and no barrier between those two was calculated.", "eV": {"r²SCAN+rVV10": 0.59, "HSE06-D3(BJ)": 0.57, "rev-vdW-DF2": 0.56, "RPBE": 0.66}, "agreement": "The slab's 3 methods with dispersion span 0.03 eV, or 5% of r²SCAN+rVV10's value.", "zero_point_term_to_add_eV": {"r²SCAN+rVV10": 0.0}}, {"quantity": "saddle's energy from the gas", "definition": "The energy of the saddle less that of the reactants apart. It's negative where the saddle lies below the gas's level.", "eV": {"r²SCAN+rVV10": -0.12, "HSE06-D3(BJ)": -0.32, "rev-vdW-DF2": -0.12, "RPBE": 0.72}, "agreement": "The slab's 3 methods with dispersion agree on the sign, and span 0.20 eV, or 167% of r²SCAN+rVV10's value. RPBE, without dispersion, has the opposite sign to r²SCAN+rVV10.", "zero_point_term_to_add_eV": {"r²SCAN+rVV10": 0.0}}, {"quantity": "reverse barrier", "definition": "The energy of the saddle less that of the path's end.", "eV": {"r²SCAN+rVV10": 2.41, "HSE06-D3(BJ)": 2.27, "rev-vdW-DF2": 1.99, "RPBE": 2.28}, "agreement": "The slab's 3 methods with dispersion span 0.42 eV, or 17% of r²SCAN+rVV10's value.", "zero_point_term_to_add_eV": {"r²SCAN+rVV10": -0.04}}, {"quantity": "largest rise", "definition": "Each method's own largest rise from one state to a later one, between the reactants and the products, among the states that it calculated. In r²SCAN+rVV10 it's from the adsorbed complex to the saddle.", "eV": {"r²SCAN+rVV10": 0.59, "HSE06-D3(BJ)": 0.57, "rev-vdW-DF2": 0.56, "RPBE": 0.72}, "agreement": "The slab's 3 methods with dispersion span 0.03 eV, or 5% of r²SCAN+rVV10's value.", "zero_point_term_to_add_eV": {"r²SCAN+rVV10": 0.0}}, {"quantity": "adsorption energy", "definition": "The energy of the adsorbed complex less that of the reactants apart. It's negative where the gas binds, before it reacts. Only places near the reacting sites were searched.", "eV": {"r²SCAN+rVV10": -0.71, "HSE06-D3(BJ)": -0.9, "rev-vdW-DF2": -0.67, "RPBE": 0.07}, "agreement": "The slab's 3 methods with dispersion agree on the sign, and span 0.23 eV, or 32% of r²SCAN+rVV10's value. RPBE, without dispersion, has the opposite sign to r²SCAN+rVV10.", "zero_point_term_to_add_eV": {"r²SCAN+rVV10": 0.01}}, {"quantity": "reaction energy", "definition": "The energy of the path's end less that of the reactants apart. It's negative where the step releases energy. The product is the minimum in which this path ends, and may not be the lowest.", "eV": {"r²SCAN+rVV10": -2.53, "HSE06-D3(BJ)": -2.59, "rev-vdW-DF2": -2.11, "RPBE": -1.55}, "agreement": "The slab's 3 methods with dispersion agree on the sign, and span 0.48 eV, or 19% of r²SCAN+rVV10's value. RPBE, without dispersion, has the same sign as r²SCAN+rVV10.", "zero_point_term_to_add_eV": {"r²SCAN+rVV10": 0.04}}, {"quantity": "reaction energy to the lowest product found", "definition": "The same equation's energy, to the lowest product of a separate search over sites and conformers, which a learned potential proposed and DFT relaxed. No path to that product was calculated. This case's series take this value. Its route or site, before it relaxed: the two halves go to the two atoms of one dimer. In it Si11 is bonded to Ge146, Si23, Si27 and Si12; Si12 is bonded to Ge145, Si28, Si24 and Si11; Ge145 is bonded to H152, H150, H151 and Si12; Ge146 is bonded to H148, H147, H149 and Si11.", "eV": {"r²SCAN+rVV10": -2.67, "HSE06-D3(BJ)": -2.75, "rev-vdW-DF2": -2.42, "RPBE": -1.8}, "agreement": "The slab's 3 methods with dispersion agree on the sign, and span 0.33 eV, or 12% of r²SCAN+rVV10's value. RPBE, without dispersion, has the same sign as r²SCAN+rVV10."}], "rate_constants": {"about": "log₁₀ of rates in s⁻¹ over one saddle at one site, by harmonic transition-state theory. Each takes its method's energies, and r²SCAN+rVV10's quantum vibrations of the atoms that the zero-point terms cover, with those under 50 cm⁻¹ raised to that. The spread is that of the methods with dispersion. It isn't the whole error, since tunnelling, other paths, anharmonic motion and the other atoms' entropy are left out. None is given where a barrier is too low for the theory, or from a molecule that the method binds by under 3kT. They haven't been checked against measurements, and aren't rates of growth or etching.", "tables": [{"of": "From the gas over the saddle. It's for a free site and an ideal gas at 1 Torr, and holds while adsorbed molecules mostly desorb again. None is given where they would mostly fill the site.", "rates": [{"celsius": 400, "log10_per_second": {"r²SCAN+rVV10": 2.0, "HSE06-D3(BJ)": 3.5, "rev-vdW-DF2": 2.0, "RPBE": -4.3}, "spread_in_decades": 1.5}, {"celsius": 600, "log10_per_second": {"r²SCAN+rVV10": 2.0, "HSE06-D3(BJ)": 3.2, "rev-vdW-DF2": 2.0, "RPBE": -2.9}, "spread_in_decades": 1.2}, {"celsius": 800, "log10_per_second": {"r²SCAN+rVV10": 2.0, "HSE06-D3(BJ)": 3.0, "rev-vdW-DF2": 2.0, "RPBE": -1.9}, "spread_in_decades": 1.0}, {"celsius": 1000, "log10_per_second": {"r²SCAN+rVV10": 2.1, "HSE06-D3(BJ)": 2.9, "rev-vdW-DF2": 2.1, "RPBE": -1.3}, "spread_in_decades": 0.8}]}, {"of": "From the adsorbed complex over the saddle. The molecule can desorb instead, so this doesn't rank gases by how readily they react.", "rates": [{"celsius": 400, "log10_per_second": {"r²SCAN+rVV10": 8.1, "HSE06-D3(BJ)": 8.2, "rev-vdW-DF2": 8.4, "RPBE": null}, "spread_in_decades": 0.3}, {"celsius": 600, "log10_per_second": {"r²SCAN+rVV10": 9.1, "HSE06-D3(BJ)": 9.2, "rev-vdW-DF2": 9.4, "RPBE": null}, "spread_in_decades": 0.3}, {"celsius": 800, "log10_per_second": {"r²SCAN+rVV10": 9.8, "HSE06-D3(BJ)": 9.9, "rev-vdW-DF2": 10.0, "RPBE": null}, "spread_in_decades": 0.2}, {"celsius": 1000, "log10_per_second": {"r²SCAN+rVV10": 10.2, "HSE06-D3(BJ)": 10.3, "rev-vdW-DF2": 10.4, "RPBE": null}, "spread_in_decades": 0.2}]}, {"of": "Backwards from the path's end over the saddle.", "rates": [{"celsius": 400, "log10_per_second": {"r²SCAN+rVV10": -5.3, "HSE06-D3(BJ)": -4.2, "rev-vdW-DF2": -2.1, "RPBE": -4.3}, "spread_in_decades": 3.2}, {"celsius": 600, "log10_per_second": {"r²SCAN+rVV10": -1.1, "HSE06-D3(BJ)": -0.3, "rev-vdW-DF2": 1.3, "RPBE": -0.4}, "spread_in_decades": 2.4}, {"celsius": 800, "log10_per_second": {"r²SCAN+rVV10": 1.4, "HSE06-D3(BJ)": 2.1, "rev-vdW-DF2": 3.4, "RPBE": 2.0}, "spread_in_decades": 2.0}, {"celsius": 1000, "log10_per_second": {"r²SCAN+rVV10": 3.2, "HSE06-D3(BJ)": 3.8, "rev-vdW-DF2": 4.9, "RPBE": 3.7}, "spread_in_decades": 1.7}]}]}, "notes": ["HSE06-D3(BJ)'s values are less sure, since the program warned of the path's end (dispersion reference change)."], "states": {"about": "All of these are r²SCAN+rVV10's, unless a key names another method. An atom's number is its place in the cell, and a bonded neighbour is any atom within about 1.3 times the sum of the covalent radii, which at a saddle can be a mere contact. Energies count from the surface before the step, with any arriving gas far away. An imaginary wavenumber is from DFT's curvature along a direction that the optimiser's model gave, so its size is a lower limit. Stiff vibrations are the harmonic ones above 1300 cm⁻¹, of the atoms around the reacting bonds alone. Bader's charges are left out where their basins were doubtful, and on a slab with covalent bonds between like atoms, where their signs can mislead. Löwdin's are on another scale, and are too positive by the electrons that their orbitals miss, as their mean shows. Atoms' moments are Hirshfeld's. A slab's gap and edges are those of the whole thin slab at its k-points, surface states and underside included, so they aren't the material's own. Those points omit Γ, so they can overstate even the slab's gap, and serve only to compare states. Where a molecule has no bound empty level, its LUMO is a state of its box. The dipole is the whole cell's, and is positive where its positive end is on top.", "in_order": [{"state": "the surface before the step", "is": "a minimum", "bonded_neighbours_Å": {"Si10": "Si9 2.32, Si22 2.40, Si26 2.40", "Si11": "Si12 2.32, Si23 2.37, Si27 2.37"}, "loewdin_charges_e": {"Si10": -0.12, "Si11": 0.21, "mean of all atoms": 0.04}, "gap_eV": {"r²SCAN+rVV10": 0.28, "HSE06-D3(BJ)": 0.64}, "band_edges_from_the_vacuum_eV": {"r²SCAN+rVV10": {"highest_filled": -5.19, "lowest_empty": -4.91}, "HSE06-D3(BJ)": {"highest_filled": -5.35, "lowest_empty": -4.71}}, "dipole_e_Å": -0.34}, {"state": "the arriving gas", "is": "a molecule of Ge₂H₆", "lengths_Å": {"Ge145–Ge146": 2.4}, "stiff_vibrations_per_cm": [2136, 2141, 2145, 2146, 2155, 2156], "bonded_neighbours_Å": {"Ge145": "H152 1.52, H151 1.52, H150 1.52, Ge146 2.40", "Ge146": "H148 1.52, H149 1.52, H147 1.52, Ge145 2.40"}, "loewdin_charges_e": {"Ge145": 0.28, "Ge146": 0.28, "mean of all atoms": 0.04}, "homo_lumo_gap_eV": {"r²SCAN+rVV10": 6.99, "HSE06-D3(BJ)": 7.16}}, {"state": "the adsorbed complex", "is": "a minimum off the path, the lowest that was found with the gas whole, which may lie at another site", "energy_eV": -0.71, "lengths_Å": {"Ge145–Ge146": 2.41, "H148–Si9": 1.75, "Ge146–Si9": 3.14}, "stiff_vibrations_per_cm": [1694, 2132, 2140, 2158, 2162, 2171], "bonded_neighbours_Å": {"Si9": "H148 1.75, Si25 2.38, Si21 2.39, Si10 2.42", "Ge145": "H150 1.52, H152 1.52, H151 1.52, Ge146 2.41", "Ge146": "H149 1.52, H147 1.53, H148 1.63, Ge145 2.41", "H148": "Ge146 1.63, Si9 1.75"}, "loewdin_charges_e": {"Si9": 0.23, "Ge145": 0.29, "Ge146": 0.4, "H148": -0.06, "mean of all atoms": 0.04}, "gap_eV": {"r²SCAN+rVV10": 0.29, "HSE06-D3(BJ)": 0.65}, "dipole_e_Å": 0.12, "other_bonds_since_the_reactants": "Si9–H148 formed"}, {"state": "the path's start", "is": "a minimum", "energy_eV": -0.38, "lengths_Å": {"Ge145–Si11": 4.14, "Ge146–Si10": 3.85, "Ge145–Ge146": 2.41}}, {"state": "the saddle", "is": "a saddle", "energy_eV": -0.12, "lengths_Å": {"Ge145–Si11": 2.75, "Ge146–Si10": 3.14, "Ge145–Ge146": 2.6}, "angles_deg": {"Ge146–Ge145–Si11": 73, "Ge145–Ge146–Si10": 179}, "imaginary_wavenumber_per_cm": 115, "stiff_vibrations_per_cm": [2026, 2127, 2138, 2159, 2184, 2188], "bonded_neighbours_Å": {"Si10": "Si9 2.35, Si26 2.40, Si22 2.40", "Si11": "Si27 2.39, Si23 2.39, Si12 2.45, Ge145 2.75", "Ge145": "H152 1.52, H150 1.52, H151 1.54, Ge146 2.60, Si11 2.75", "Ge146": "H149 1.51, H147 1.52, H148 1.52, Ge145 2.60"}, "loewdin_charges_e": {"Si10": -0.13, "Si11": 0.17, "Ge145": 0.22, "Ge146": 0.33, "mean of all atoms": 0.04}, "gap_eV": {"r²SCAN+rVV10": 0.25, "HSE06-D3(BJ)": 0.6}, "dipole_e_Å": -0.04}, {"state": "the path's end", "is": "a minimum", "energy_eV": -2.53, "lengths_Å": {"Ge145–Si11": 2.38, "Ge146–Si10": 2.38, "Ge145–Ge146": 4.33}, "stiff_vibrations_per_cm": [2114, 2119, 2130, 2136, 2139, 2142], "bonded_neighbours_Å": {"Si10": "Ge146 2.38, Si9 2.38, Si22 2.39, Si26 2.39", "Si11": "Ge145 2.38, Si27 2.39, Si23 2.39, Si12 2.40", "Ge145": "H150 1.53, H152 1.53, H151 1.53, Si11 2.38", "Ge146": "H148 1.52, H149 1.53, H147 1.53, Si10 2.38"}, "loewdin_charges_e": {"Si10": 0.06, "Si11": 0.04, "Ge145": 0.26, "Ge146": 0.26, "mean of all atoms": 0.04}, "moments_muB": {"cell": 0.0, "Si12": 0.57, "Si9": -0.47, "Si14": -0.11}, "gap_eV": {"r²SCAN+rVV10": 0.42, "HSE06-D3(BJ)": 0.69}, "dipole_e_Å": -0.16}]}, "structures": {"about": "Positions in Å of the reacting groups and the atoms that hold them, with the vacuum along +z. The slab is periodic in its plane, so two bonded atoms may be printed a cell apart. The minima and saddles are r²SCAN+rVV10's.", "the path's start": "Si9 1.00 7.92 14.33; Si10 3.22 7.92 14.96; Si11 8.94 7.93 14.34; Si12 11.17 7.91 15.01; Si22 3.83 6.03 13.62; Si23 8.05 5.85 13.61; Si26 3.83 9.80 13.63; Si27 8.05 10.00 13.63; Ge145 8.39 9.29 18.21; Ge146 6.35 8.77 17.04; H147 5.25 8.43 18.04; H148 5.88 9.95 16.18; H149 6.53 7.57 16.10; H150 9.49 9.72 17.26; H151 8.11 10.42 19.20; H152 8.84 8.05 18.98", "the saddle": "Si9 0.98 7.92 14.36; Si10 3.25 7.92 14.96; Si11 8.84 7.92 14.61; Si12 11.24 7.92 15.10; Si22 3.83 6.03 13.60; Si23 8.07 5.88 13.62; Si26 3.83 9.80 13.60; Si27 8.07 9.96 13.62; Ge145 8.48 8.00 17.33; Ge146 6.11 7.96 16.27; H147 5.60 6.77 17.06; H148 5.68 9.33 16.77; H149 6.05 7.80 14.77; H150 9.32 9.27 17.34; H151 7.58 8.10 18.59; H152 9.28 6.72 17.49", "the path's end": "Si9 0.77 7.92 14.53; Si10 3.14 7.90 14.78; Si11 8.63 7.93 14.77; Si12 11.03 7.92 14.71; Si22 3.84 5.97 13.58; Si23 8.04 5.91 13.63; Si26 3.86 9.86 13.61; Si27 8.06 9.94 13.60; Ge145 8.00 8.15 17.05; Ge146 3.69 7.69 17.08; H147 2.57 6.92 17.77; H148 3.87 9.04 17.76; H149 4.98 6.88 17.23; H150 9.10 8.88 17.81; H151 6.72 8.98 17.15; H152 7.76 6.80 17.71"}, "notes_on_the_results": {"doubts": ["The program warned of the lowest product in HSE06-D3(BJ) (dispersion reference change).", "A lower electronic state turned up at the path's end, and was relaxed there. The path itself was followed in a higher one.", "In the lowest product the tilts of a row that takes no part no longer alternate. Its energy includes that change, which is the surface's own."]}, "run_times": ["relaxations with the learned potential PET-MAD and D3(BJ) (144 atoms): 67 s on 8 vCPUs (AMD EPYC).", "r²SCAN+rVV10 relaxation in our DFT code, with the learned potential PET-MAD choosing the steps, 15 runs (144 to 152 atoms): 81 to 1,256 s each on 16 vCPUs (AMD EPYC, Intel Xeon, Intel Xeon Platinum 8488C).", "r²SCAN+rVV10 single point in our DFT code, with a search for lower electronic states, 18 runs (144 to 152 atoms): 182 to 1,510 s each on 16 vCPUs (AMD EPYC, Intel Xeon, Intel Xeon 6975P-C).", "search for the step's paths with the learned potential PET-MAD and D3(BJ) (152 atoms): 13,014 s on 16 vCPUs (AMD EPYC).", "r²SCAN+rVV10 relaxation of a molecule in our DFT code, with the learned potential PET-MAD choosing the steps (8 atoms): 21 s on 8 vCPUs (AMD EPYC).", "r²SCAN+rVV10 single point of a molecule in our DFT code, with a search for lower electronic states (8 atoms): 20 s on 8 vCPUs (AMD EPYC).", "r²SCAN+rVV10 search for saddles and their ends in our DFT code, with the learned potential PET-MAD choosing the steps (152 atoms): 1,635 s on 16 vCPUs (AMD EPYC).", "rev-vdW-DF2 single point of a molecule in our DFT code, with a search for lower electronic states (8 atoms): 14 s on 8 vCPUs (AMD EPYC).", "RPBE single point of a molecule in our DFT code, with a search for lower electronic states (8 atoms): 6 s on 8 vCPUs (AMD EPYC).", "HSE06-D3(BJ) single point of a molecule in our DFT code, with a search for lower electronic states (8 atoms): 18 s on 8 vCPUs (AMD EPYC).", "rev-vdW-DF2 single point in our DFT code, with a search for lower electronic states, 2 runs (144 to 152 atoms): 108 to 142 s each on 16 vCPUs (AMD EPYC).", "RPBE single point in our DFT code, with a search for lower electronic states, 2 runs (144 to 152 atoms): 128 to 229 s each on 16 vCPUs (AMD EPYC).", "HSE06-D3(BJ) single point in our DFT code, with a search for lower electronic states (144 atoms): 27 s on one H200.", "rev-vdW-DF2 single points on 3 structures in our DFT code, with a search for lower electronic states (152 atoms): 438 s on 16 vCPUs (AMD EPYC).", "RPBE single points on 3 structures in our DFT code, with a search for lower electronic states (152 atoms): 608 s on 16 vCPUs (AMD EPYC).", "HSE06-D3(BJ) single points on 3 structures in our DFT code, with a search for lower electronic states (152 atoms): 63 s on one H200.", "r²SCAN+rVV10 force constants by finite differences in our DFT code, 4 runs (144 to 152 atoms): 1,004 to 6,872 s each on 16 vCPUs (AMD EPYC, Intel Xeon).", "r²SCAN+rVV10 force constants by finite differences in our DFT code (8 atoms): 106 s on 8 vCPUs (AMD EPYC).", "search for the lowest product with the learned potential PET-MAD and D3(BJ) (152 atoms): 492 s on 16 vCPUs (AMD EPYC).", "HSE06-D3(BJ) single point in our DFT code, with a search for lower electronic states (152 atoms): 671 s on 16 vCPUs (AMD EPYC)."]}